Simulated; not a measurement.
{"formula": "YCu2F8", "space_group": "I422", "property": "a calculation that gave no result", "of": {"calculation": "magnetocrystalline anisotropy", "settings": {"functional": "r2SCAN", "self-consistent": false}}, "method": {"name": "magnetocrystalline anisotropy, for the crystal as relaxed in r²SCAN", "program": "dft"}, "notes": ["The remaining notes are on the crystal's structure and ground state.", "Without a U, r²SCAN can turn an insulating oxide or halide with moments into a metal.", "r²SCAN can give a metal moments that are too large, or that the real one lacks, and can choose the wrong order."], "caution": "The crystal's structure or ground state is in some doubt; see the notes after the results.", "structure": {"cell": {"a": 5.345, "c": 10.095}, "sites": [["Y", "2a", 0, 0, 0], ["Cu", "4d", 0, 0.5, 0.25], ["F", "16k", 0.1596, 0.3146, 0.8749]], "relaxed_in": "r²SCAN", "starting_structure": "a calculated one from the Alexandria database"}, "ground_state": {"method": "r²SCAN", "program": "dft", "energy_above_hull_meV_per_atom": 93, "magnetic_order": "ferromagnetic", "kind_of_order_is_decided_in_this_method": false}, "notes_on_the_results": {"notes": ["The anisotropy is not settled, since the spins' response to spin–orbit coupling could not be solved.", "The remaining notes are on the crystal's structure and ground state.", "The magnetic order is undecided, since the lowest states are too close to rank with confidence.", "The ground state's Fermi level lies about 0.3 eV above a gap of about 0.4 eV, with 1 electron between them for every 11 atoms, and about 0.2 eV below a gap of about 0.9 eV, with 1 hole between them for every 11 atoms."]}, "run_times": {"this_calculation": ["r²SCAN single point with force-theorem magnetic anisotropy, stopped by an error (11 atoms, 245 k-points, spin-polarised): 28 s on 16 vCPUs (AMD EPYC)."]}}